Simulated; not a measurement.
{"formula": "Rb8I3Br4", "space_group": "C2/m", "property": "effective masses", "method": {"name": "r²SCAN+rVV10 without spin–orbit coupling or phonons, as the bare bands' conductivity masses, averaged over each edge's carriers at 300 K", "program": "The DFT code and BoltzTraP2 26.3.1", "known_error": "Our tests don't cover masses that fail their checks, or that are from a gap under 0.1 eV."}, "notes": ["The remaining notes are on the crystal's structure and ground state.", "r²SCAN+rVV10 can choose the wrong magnetic order, or give one to a crystal that really has none."], "caution": "Some of these results are doubtful; see the notes after them.", "values": {"electron_mass_mₑ": null, "hole_mass_mₑ": null}, "structure": {"cell": {"a": 14.146, "b": 14.156, "c": 10.006, "beta": 134.94}, "sites": [["Rb", "4g", 0, 0.2561, 0], ["Rb", "4h", 0, 0.2528, 0.5], ["Rb", "4i", 0.2579, 0, 0.5115], ["Rb", "4i", 0.2601, 0, 0.0075], ["I", "2a", 0, 0, 0], ["I", "4e", 0.25, 0.25, 0], ["Br", "2b", 0, 0.5, 0], ["Br", "2d", 0, 0.5, 0.5], ["Br", "4f", 0.25, 0.25, 0.5]], "relaxed_in": "r²SCAN+rVV10", "starting_structure": "a calculated one from the Alexandria database"}, "ground_state": {"method": "r²SCAN+rVV10", "program": "dft", "energy_above_hull_meV_per_atom": 37, "magnetic_order": "ferromagnetic", "kind_of_order_is_decided_in_this_method": false}, "notes_on_the_results": {"notes": ["Carrier masses, by BoltzTraP2 on the DFT code's bands in r²SCAN+rVV10 without spin–orbit coupling, whose gap is 0.07 eV. They are averaged over the carriers in all of a band edge's valleys at 300 K, with one relaxation time. Below, k is in the reciprocal axes of the conventional cell. The figures in these notes are only a guide, and aren't given as values.", "Electrons, whose edge lies at Γ: 0.48 mₑ at 22° from c, 0.49 along b and 0.50 at 22° from the normal to the bc plane, with a harmonic mean of 0.49. Their density-of-states mass, that of one band with both spins which would hold as many carriers as all their valleys do, is 0.30 mₑ. At the edge's own wavevector, the next band of its spin lies 1.44 eV higher. Among the states within 0.1 eV of the edge, that vertical distance falls to about 1.38 eV. The other spin's edge lies about 1.06 eV higher.", "Holes, whose edge lies at a point near k = (0.43, 0.05, −0.7): 1.70 mₑ at 21° from the normal to the ab plane, 2.49 along b and 3.57 at 21° from a, with a harmonic mean of 2.36. Their density-of-states mass, that of one band with both spins which would hold as many carriers as all their valleys do, is 3.33 mₑ. At the edge's own wavevector, the next band of its spin lies 4.07 eV lower. Among the states within 0.1 eV of the edge, that vertical distance falls to about 3.91 eV. The other spin's edge lies about 3.98 eV lower.", "With a gap under 0.1 eV the masses are unsure, since a slight error in the levels could close it, or change a light mass greatly.", "The remaining notes are on the crystal's structure and ground state.", "The magnetic order is undecided, since a rougher run with opposed spins, which are slight within the atomic spheres, ended near or below parallel spins and wasn't followed up.", "In r²SCAN+rVV10, a gap as narrow as this crystal's is often half the real one, or less."]}, "run_times": {"this_property": ["r²SCAN+rVV10 single point with band energies, 7 runs (15 atoms, 5×5×5 k-mesh, spin-polarised): from 25 s (bands at 1 k-point) to 3.8 min (bands at 320 k-points) on 16 vCPUs (Intel Xeon), summing to 13 min.", "BoltzTraP2, band interpolation and Boltzmann transport (15 atoms, 2 bands, 470 irreducible k-points): 7 s on 4 vCPUs (AMD EPYC).", "Together these used 3.4 vCPU-hours."]}}